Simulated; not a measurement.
{"formula": "CrAu4", "space_group": "I4/m", "property": "orbital make-up of the electronic states", "method": {"name": "r²SCAN, with Löwdin's projections of the states", "program": "our DFT code", "known_error": "In our tests on 61 crystals, our DFT code and VASP agreed within 0.05 eV on a centre and 1 point on a share nine times in ten, but another choice of orbitals often changes a share by 10 to 60% of itself, and typically moves a centre by 0.1 eV, or by 0.3 for an early metal's d and 0.7 for a metal's p."}, "notes": ["Our DFT code projects the states on free atoms' orbitals, made orthogonal by Löwdin's method, and our own script averages over energy, so counts and shares are approximate.", "A shell's centre is the mean energy of the middle 80% of its filled states, over all its element's atoms, and its marks are the means around their 10% and 90% points. Its count includes its share of the bonds, so a formally empty shell has one too.", "Energies are from the Fermi level, and states are counted down to −12 eV, or −17 for Cr 3d. A shell may have gaps between its marks, so its centre is a mean and needn't be a level. Weight in a distant band can pull a mark far out, and the centre too.", "Densities of states are of both spins, and are converged to about 5%, except beside narrow peaks and in dips. Those at the Fermi level are averaged over about 0.1 eV, so beside a steep edge they take in its tail.", "These states are calculated without spin–orbit coupling, which would split Au 5d.", "The remaining notes are on the crystal's structure and ground state.", "r²SCAN can give a metal moments that are too large, or that the real one lacks, and can choose the wrong order."], "caution": "Some of these results are doubtful; see the notes after them.", "structure": {"cell": {"a": 6.432, "c": 4.124}, "sites": [["Cr", "2a", 0, 0, 0], ["Au", "8h", 0.203, 0.397, 0]], "relaxed_in": "r²SCAN", "starting_structure": "a calculated one from the Materials Project"}, "values": {"filled_shells": {"Cr 3d": {"electrons_per_atom": 5.0, "centre_eV": -1.59, "lower_mark_eV": -4.8, "upper_mark_eV": -0.6}, "Au 5d": {"electrons_per_atom": 9.7, "centre_eV": -4.58, "lower_mark_eV": -6.5, "upper_mark_eV": -2.6}}, "states_at_the_fermi_level_per_eV_per_atom": 0.25, "mean_states_per_eV_per_atom_in_ranges_from_the_fermi_level": {"−1.5 to 0 eV": 0.65, "−0.3 to 0 eV": 0.33, "0 to 0.3 eV": 0.28, "0 to 1.5 eV": 0.33}, "shares_at_the_fermi_level_percent": {"Cr 3d": 32, "Au 5d": 18, "the rest": 50}, "states_at_the_fermi_level_per_eV_per_atom_of_its_element": {"Cr 3d": 0.4, "Au 5d": 0.056}}, "ground_state": {"method": "r²SCAN", "program": "our DFT code", "energy_above_hull_meV_per_atom": 0, "magnetic_order": "antiferromagnetic"}, "notes_on_the_results": {"notes": ["Within 1.5 eV of the Fermi level the density of states, per eV and atom and averaged over about 0.1 eV, is highest (1.09) at −1.10 eV. It stays above half of that from −2.18 to −0.58 eV. Within 1.5 eV of the Fermi level it is lowest (0.25) at +0.05 eV.", "The rest of the states lies in shells that aren't named, such as most elements' outer s, or in no orbital, as between the atoms. At the Fermi level it is so large that the named shells are a poor description. Most metals' empty p shells aren't projected on, so their neighbours' counts and shares take in part of that weight."]}, "run_times": {"this_property": ["Our DFT code, r²SCAN single point with density of states (10 atoms, 324 k-points, 1,600-point k-mesh for the density of states, spin-polarised): 63 s on 16 vCPUs (Intel Xeon)."]}}